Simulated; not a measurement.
{"formula": "RuAl", "space_group": "Pm-3m", "property": "phonon-limited electrical resistivity", "method": {"name": "Harmonic phonons and their coupling to the electrons by linear response in r²SCAN, without spin–orbit coupling, and then the Boltzmann equation, whose result our own script scales to the converged plasma energy", "program": "dft", "known_error": "In our tests it gave 0.35 to 1.6 times the measured resistivities of 37 compounds, and typically 0.85 times."}, "notes": ["The mesh of phonons stands for a supercell 13 Å wide. The electrons' smearing of 0.4 eV, with which the phonons were calculated, can hide a weak charge-density wave.", "The wire is a square one, whose walls scatter every electron diffusely.", "Spin fluctuations are left out, and if they are strong here they would add to the resistivity.", "In our tests on 20 superconductors, λ in r²SCAN was typically 1.5 times the value inferred from experiment."], "values": {"resistivity_300K_microohm_cm": 6.8, "resistivity_rise_300K_percent_per_K": 0.37, "resistivity_77K_microohm_cm": 0.91, "resistivity_of_8nm_wire_along_best_of_three_axes_300K_microohm_cm": 12, "current_weighted_mean_free_path_300K_nm": 8.8, "drude_lifetime_300K_fs": 11, "electronic_thermal_conductivity_by_wiedemann_franz_300K_W_per_m_K": 110, "plasma_energy_eV": 8.0, "root_mean_square_fermi_speed_1e6_m_per_s": 0.65, "states_of_both_spins_at_fermi_level_per_eV_per_atom": 0.77, "electron_phonon_coupling_lambda": 0.38, "transport_electron_phonon_coupling": 0.4, "phonon_energy_below_which_half_of_the_transport_coupling_lies_meV": 19}, "structure": {"cell": {"a": 2.982}, "sites": [["Ru", "1a", 0, 0, 0], ["Al", "1b", 0.5, 0.5, 0.5]], "relaxed_in": "r²SCAN", "starting_structure": "a measured one from the Crystallography Open Database"}, "measured": ["The measured resistivity is 14.3 μΩ cm, at 300 K, by the van der Pauw method, on a polycrystal (Anderson, thesis, 1996).", "A measured resistivity includes scattering by defects, and in a magnet by spins."], "ground_state": {"method": "r²SCAN", "program": "dft", "energy_above_hull_meV_per_atom": 0, "magnetic_order": "none"}, "notes_on_the_results": {"notes": ["In μΩ cm, the resistivity is 1207 times the transport coupling, λ_tr, over the square of the plasma energy in eV, times 0.94 for how fully 300 K excites the phonons, and times 0.95 for the rest: the current favours the states that scatter least, and the bands change within kT of the Fermi level. The rise with temperature and the value at 77 K are by Ziman's formula, which at 77 K lay 10 to 80% above the full Boltzmann equation in our tests.", "The mean free path isn't scaled to the converged plasma energy, and its convergence with the mesh for the Fermi surface wasn't checked. With an eighth of the points on the mesh for the Fermi surface, the resistivity comes out within 1%, and the wire's differs by 9%. The full mesh's density of states is within 3% of the converged one. The phonons' own mesh wasn't refined. The phonons were calculated directly at only some of the wavevectors that would double the primitive cell, so an instability there could be missed. They are only interpolated at q = (0.5, 0, 0) and q = (0.5, 0.5, 0) in the reciprocal axes of the cell that is given."]}, "run_times": {"this_property": ["r²SCAN single point (2 atoms, 500 k-points): 1 s on 4 vCPUs (AMD EPYC).", "r²SCAN relaxation, 2 runs (2 atoms, 3 steps): 5 s (3,456 k-points) and 6 s (8,788 k-points) on 4 vCPUs.", "r²SCAN DFPT electron–phonon coupling with its ground state, Boltzmann resistivity and Eliashberg equations (2 atoms, 1,458 k-points, 54-point q-mesh, 27,648-point fine k- and q-mesh): 4.4 min on 16 vCPUs (Intel Xeon).", "Together these used 71 vCPU-minutes."]}}